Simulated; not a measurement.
{"material": "amorphous SiO₂/largely crystalline HfO₂ with an oxide layer of In", "family": "dipole layers between amorphous silica and largely crystalline hafnia", "design": {"dopant": "In", "codopant": null, "share": 50}, "added_cations_1e14_per_cm2": {"In": 7.26}, "method": "Learned potentials made this structure. NEP89 quenched the two films, and PET-MAD relaxed them, and then, with every mass set to 25 u, melted the middle of the stack at 5000 K, held it at 3200 K for 4.5 ps, cooled it to 1400 K in 9 ps and then to 100 K, and relaxed it. r²SCAN at 500 eV (PAW, Γ point, dipole correction) then relaxed it for up to 12 steps, towards 0.12 eV/Å. Atoms tagged 0 stayed where the potentials put them, and those tagged 2 moved as one body. The undoped stacks' and crystalline oxides' values were calculated beforehand in the DFT code, with the same PAW files. A threshold shift is the vacuum step of a blank, which is the same stack with a layer of HfO₂, less this stack's.", "check_against_measurements": "This method missed its check: for six elements, differences between mean shifts were 0.32 V off, where 0.25 was allowed and predicting no change gives 0.44. That supports a large change's direction, and not its size. The other quantities are unchecked. No measured shift was compared for In.", "limits": "There is no silicon channel, gate metal or fixed charge, and the layer was put at the interface by hand. The potentials have no explicit long-range electrostatics. PET-MAD's energies favour large dipoles more than r²SCAN's do, so it probably exaggerates differences between layers. The slab's free faces can set its gap. The melt's height is fixed by an assumed volume for each oxide, which the added thickness mostly repeats.", "note": "This is one small glass. Its step scatters from glass to glass by 0.6 to 1.2 V, depending on the layer, so only the mean of many is a prediction. A state's shares are as the DFT code divides it among the atoms, and another division would give other shares.", "zero_of_the_shifts": "The blank only adds HfO₂ to HfO₂, which should shift nothing, yet its vacuum step lies 0.26 ± 0.05 V from that of the stack with no layer, for an unknown cause. So the zero of these shifts is unsure by about that much, and those from the blank were mostly more negative than the measured ones. This layer's mean shift is negative from the blank and positive from the stack with no layer, so the calculation doesn't show which way it moves a threshold.", "threshold_shift_of_all_cells_V": {"mean": -0.026, "standard_error": 0.066, "cells": 124, "mean_from_the_stack_with_no_layer": 0.25}, "r2SCAN": {"vacuum_step_hafnia_less_silica_eV": -0.625, "slab_gap_eV": 1.786, "highest_filled_state_shares": {"O": 0.95, "Si": 0.0, "Hf": 0.05, "In": 0.0}, "lowest_empty_state_shares": {"O": 0.55, "Si": 0.03, "Hf": 0.03, "In": 0.39}, "threshold_shift_V": -1.015, "largest_force_left_eV_per_angstrom": 0.094, "dopants": {"In": {"effective_coordination_number": 4.47, "oxygen_bond_angstrom": 2.115, "share_of_its_oxygens_on_Si": 0.46, "share_of_its_oxygens_on_Hf": 0.58}}, "Si_O_Si_bridges": 42, "oxygens_on_one_Si": 12, "O_O_bonds": 0}, "HSE06_on_that_structure": {"vacuum_step_hafnia_less_silica_eV": -0.665, "slab_gap_eV": 2.808}, "structure_from_the_learned_potentials": {"cell_angstrom": [10.5, 10.5, 29.0], "elements": "O O Si O Si O Si O O O O Si O Si O O Si O O O O O O Si O O O O Si O O O Si Si Si O O Si O O Si O Si O O Si Si O O Si O Si Si O Si Si O O O O O O O O O O O Si O O Si Si O O Hf Hf O O O Hf Hf O O O O Hf Hf O Hf O Hf Hf O O O O O O O Hf Hf O O O O O O O O O Hf Hf O O O Hf Hf O O Hf O Hf O O O O Hf O Hf Hf O Hf Hf O O O O O Hf O Hf O O O In O O O In O In In O O O O In O In O O O In In", "tags": "00001100111011010101000000110000100001011011001110101111010001100100101011122122111212212221211121221111211112211212122221222111222112221212122111111111111111111111", "positions_angstrom": [[2.664, 7.051, 7.634], [5.564, 3.476, 8.105], [6.219, 0.589, 7.135], [2.446, 10.055, 9.045], [3.81, 4.457, 11.737], [5.744, 10.383, 10.281], [6.163, 3.412, 6.604], [1.375, 8.033, 5.601], [9.868, 4.404, 14.741], [6.836, 6.879, 10.317], [7.82, 3.043, 18.192], [8.824, 4.387, 7.422], [2.749, 5.626, 11.336], [7.872, 1.734, 12.369], [7.292, 1.156, 8.247], [0.301, 3.365, 12.508], [5.41, 6.345, 6.111], [3.957, 7.256, 9.945], [6.736, 7.254, 5.802], [0.268, 9.86, 10.478], [0.376, 8.959, 7.852], [8.032, 5.595, 8.102], [9.531, 3.603, 8.663], [0.558, 3.048, 8.685], [3.46, 4.846, 8.683], [6.916, 9.828, 6.4], [6.657, 1.285, 13.325], [7.39, 1.899, 10.818], [0.179, 8.973, 6.254], [4.008, 6.889, 5.417], [3.392, 2.081, 8.705], [5.607, 4.732, 5.787], [1.517, 2.586, 11.784], [7.649, 8.38, 6.592], [3.836, 6.4, 8.56], [9.908, 4.815, 6.282], [5.872, 1.86, 6.138], [6.446, 3.662, 17.534], [5.21, 6.528, 7.71], [0.814, 7.051, 12.079], [9.341, 9.852, 11.251], [7.77, 8.082, 8.203], [2.31, 7.175, 11.088], [9.409, 6.69, 10.024], [9.162, 8.438, 5.955], [3.307, 0.58, 8.083], [7.978, 6.804, 9.19], [7.014, 3.731, 15.947], [9.085, 8.392, 11.955], [0.934, 4.253, 6.176], [2.88, 3.29, 12.364], [4.21, 3.451, 8.969], [7.111, 0.64, 9.817], [9.239, 5.651, 12.503], [1.109, 9.172, 9.26], [9.726, 6.925, 11.597], [0.987, 2.714, 5.555], [4.593, 3.677, 10.547], [1.383, 4.032, 7.706], [1.86, 5.415, 5.543], [4.829, 0.07, 7.831], [1.191, 2.855, 10.185], [8.265, 10.024, 10.071], [2.594, 0.757, 6.628], [7.766, 3.491, 6.623], [9.071, 0.577, 12.315], [0.278, 0.039, 5.747], [2.464, 6.873, 6.014], [3.06, 8.279, 12.036], [0.528, 1.597, 7.936], [9.58, 4.177, 13.171], [1.073, 1.298, 6.406], [3.989, 4.023, 15.273], [2.016, 1.175, 19.156], [4.244, 5.031, 19.275], [2.447, 8.67, 23.162], [0.977, 8.673, 21.769], [10.162, 1.464, 17.943], [8.948, 8.681, 21.562], [2.449, 1.668, 23.162], [8.48, 8.87, 19.51], [8.323, 6.525, 16.876], [3.138, 5.589, 17.682], [1.302, 10.422, 23.583], [4.874, 10.473, 19.892], [2.448, 5.166, 23.16], [10.365, 3.42, 22.047], [5.194, 2.609, 17.597], [7.702, 5.172, 23.146], [3.746, 6.919, 23.532], [5.111, 6.921, 22.057], [4.03, 1.753, 19.312], [3.745, 10.419, 23.537], [6.712, 8.195, 18.674], [1.132, 10.139, 16.468], [0.951, 6.769, 16.365], [8.948, 1.671, 21.564], [5.921, 5.127, 17.992], [0.98, 5.169, 21.764], [5.109, 10.42, 22.059], [10.038, 6.437, 17.743], [3.78, 0.611, 17.39], [5.749, 6.624, 15.086], [10.23, 3.203, 19.943], [3.694, 8.674, 21.576], [4.154, 0.36, 14.745], [9.89, 7.157, 19.594], [2.54, 6.031, 14.357], [4.709, 8.402, 17.048], [6.224, 8.672, 21.763], [5.112, 3.42, 22.056], [1.081, 2.956, 18.512], [5.19, 3.336, 19.984], [6.226, 1.669, 21.77], [10.116, 8.864, 14.434], [10.367, 6.921, 22.045], [4.568, 8.666, 19.122], [8.999, 6.924, 23.515], [6.555, 10.418, 23.581], [7.701, 8.672, 23.148], [8.952, 5.173, 21.562], [6.639, 7.529, 16.708], [1.301, 3.421, 23.583], [8.997, 10.423, 23.525], [3.698, 1.667, 21.576], [7.63, 0.152, 19.35], [8.787, 1.721, 19.464], [10.083, 10.347, 19.98], [7.703, 1.67, 23.152], [10.363, 10.423, 22.049], [3.746, 3.416, 23.532], [9.505, 9.941, 15.884], [2.208, 4.997, 16.112], [6.226, 5.172, 21.762], [6.556, 3.424, 23.578], [1.304, 6.918, 23.578], [4.702, 6.886, 19.928], [8.996, 3.422, 23.518], [3.105, 9.515, 16.445], [3.698, 5.167, 21.576], [0.917, 10.163, 18.502], [0.98, 1.672, 21.767], [6.557, 6.922, 23.576], [1.949, 2.994, 16.559], [5.812, 4.613, 14.538], [5.41, 8.735, 12.904], [2.582, 8.942, 18.445], [4.89, 5.196, 12.745], [3.832, 2.132, 15.968], [1.488, 7.706, 9.814], [2.95, 10.178, 13.032], [5.587, 8.414, 10.744], [8.267, 3.224, 12.932], [9.609, 8.997, 17.746], [0.025, 4.479, 17.48], [1.72, 1.031, 12.213], [6.202, 10.097, 14.266], [7.374, 9.184, 15.731], [9.151, 3.118, 16.215], [9.026, 1.249, 15.418], [2.751, 8.703, 14.576], [2.807, 3.534, 19.304], [4.199, 7.163, 13.702], [0.992, 7.427, 14.309]]}, "structure_after_r2SCAN": {"cell_angstrom": [10.5, 10.5, 29.0], "elements": "O O Si O Si O Si O O O O Si O Si O O Si O O O O O O Si O O O O Si O O O Si Si Si O O Si O O Si O Si O O Si Si O O Si O Si Si O Si Si O O O O O O O O O O O Si O O Si Si O O Hf Hf O O O Hf Hf O O O O Hf Hf O Hf O Hf Hf O O O O O O O Hf Hf O O O O O O O O O Hf Hf O O O Hf Hf O O Hf O Hf O O O O Hf O Hf Hf O Hf Hf O O O O O Hf O Hf O O O In O O O In O In In O O O O In O In O O O In In", "tags": "00001100111011010101000000110000100001011011001110101111010001100100101011122122111212212221211121221111211112211212122221222111222112221212122111111111111111111111", "positions_angstrom": [[2.664, 7.051, 7.634], [5.564, 3.476, 8.105], [6.219, 0.589, 7.135], [2.446, 10.055, 9.045], [3.758, 4.455, 11.702], [5.751, 10.391, 10.274], [6.163, 3.412, 6.604], [1.375, 8.033, 5.601], [9.935, 4.369, 14.685], [6.83, 6.873, 10.312], [7.793, 3.006, 18.042], [8.824, 4.387, 7.422], [2.676, 5.587, 11.257], [7.873, 1.72, 12.359], [7.292, 1.156, 8.247], [0.275, 3.317, 12.444], [5.41, 6.345, 6.111], [3.961, 7.245, 9.939], [6.736, 7.254, 5.802], [0.262, 9.83, 10.48], [0.376, 8.959, 7.852], [8.032, 5.595, 8.102], [9.531, 3.603, 8.663], [0.558, 3.048, 8.685], [3.46, 4.846, 8.683], [6.916, 9.828, 6.4], [6.623, 1.271, 13.266], [7.417, 1.901, 10.801], [0.179, 8.973, 6.254], [4.008, 6.889, 5.417], [3.392, 2.081, 8.705], [5.607, 4.732, 5.787], [1.518, 2.554, 11.757], [7.649, 8.38, 6.592], [3.836, 6.4, 8.56], [9.908, 4.815, 6.282], [5.872, 1.86, 6.138], [6.41, 3.607, 17.387], [5.21, 6.528, 7.71], [0.775, 7.049, 12.03], [9.328, 9.83, 11.239], [7.77, 8.082, 8.203], [2.26, 7.146, 11.059], [9.402, 6.68, 9.994], [9.162, 8.438, 5.955], [3.307, 0.58, 8.083], [7.967, 6.799, 9.184], [6.98, 3.698, 15.807], [9.031, 8.366, 11.919], [0.934, 4.253, 6.176], [2.856, 3.284, 12.351], [4.21, 3.451, 8.969], [7.118, 0.642, 9.814], [9.226, 5.624, 12.469], [1.11, 9.167, 9.258], [9.691, 6.906, 11.57], [0.987, 2.714, 5.555], [4.575, 3.659, 10.544], [1.383, 4.032, 7.706], [1.86, 5.415, 5.543], [4.829, 0.07, 7.831], [1.208, 2.847, 10.162], [8.27, 10.023, 10.048], [2.594, 0.757, 6.628], [7.766, 3.491, 6.623], [9.064, 0.557, 12.297], [0.278, 0.039, 5.747], [2.464, 6.873, 6.014], [3.013, 8.243, 11.995], [0.528, 1.597, 7.936], [9.586, 4.152, 13.124], [1.073, 1.298, 6.406], [3.903, 3.994, 15.166], [1.941, 1.074, 19.033], [4.175, 4.954, 19.123], [2.37, 8.601, 23.016], [0.899, 8.604, 21.622], [10.088, 1.362, 17.781], [8.87, 8.612, 21.415], [2.371, 1.599, 23.015], [8.413, 8.814, 19.383], [8.27, 6.444, 16.774], [3.049, 5.492, 17.534], [1.224, 10.352, 23.436], [4.819, 10.402, 19.761], [2.37, 5.097, 23.013], [10.287, 3.35, 21.9], [5.181, 2.534, 17.444], [7.624, 5.103, 23.0], [3.668, 6.85, 23.385], [5.033, 6.852, 21.91], [3.969, 1.671, 19.181], [3.667, 10.35, 23.39], [6.654, 8.117, 18.573], [1.096, 10.076, 16.381], [0.889, 6.755, 16.276], [8.87, 1.602, 21.418], [5.851, 5.062, 17.84], [0.902, 5.1, 21.617], [5.031, 10.351, 21.912], [9.986, 6.396, 17.64], [3.71, 0.586, 17.288], [5.701, 6.618, 14.992], [10.174, 3.117, 19.785], [3.616, 8.605, 21.43], [4.151, 0.32, 14.676], [9.865, 7.121, 19.487], [2.446, 6.007, 14.254], [4.678, 8.361, 16.933], [6.146, 8.602, 21.616], [5.034, 3.35, 21.909], [1.028, 2.844, 18.368], [5.126, 3.268, 19.83], [6.148, 1.6, 21.623], [10.061, 8.891, 14.336], [10.289, 6.852, 21.898], [4.531, 8.589, 19.018], [8.921, 6.855, 23.368], [6.478, 10.349, 23.434], [7.623, 8.603, 23.001], [8.874, 5.103, 21.415], [6.611, 7.486, 16.609], [1.223, 3.352, 23.436], [8.919, 10.354, 23.378], [3.62, 1.598, 21.429], [7.565, 0.088, 19.16], [8.729, 1.641, 19.324], [9.999, 10.296, 19.841], [7.625, 1.6, 23.005], [10.285, 10.354, 21.902], [3.668, 3.347, 23.385], [9.489, 9.956, 15.804], [2.077, 4.93, 15.977], [6.148, 5.103, 21.615], [6.479, 3.355, 23.431], [1.226, 6.849, 23.431], [4.634, 6.799, 19.785], [8.918, 3.353, 23.371], [3.083, 9.473, 16.356], [3.62, 5.097, 21.429], [0.872, 10.04, 18.401], [0.902, 1.602, 21.62], [6.48, 6.853, 23.429], [1.852, 2.902, 16.4], [5.728, 4.603, 14.473], [5.33, 8.77, 12.86], [2.548, 8.866, 18.331], [4.829, 5.22, 12.684], [3.765, 2.104, 15.868], [1.479, 7.689, 9.772], [3.012, 10.147, 12.952], [5.584, 8.414, 10.727], [8.264, 3.208, 12.926], [9.553, 8.915, 17.625], [0.037, 4.448, 17.365], [1.746, 1.004, 12.172], [6.203, 10.086, 14.228], [7.362, 9.156, 15.674], [9.12, 3.074, 16.11], [8.964, 1.234, 15.257], [2.702, 8.692, 14.498], [2.751, 3.432, 19.146], [4.128, 7.149, 13.664], [0.931, 7.445, 14.256]]}, "run_times": ["melt and quench of 2 cells with the learned potential PET-MAD, 64 runs (164 atoms): 2,241 to 4,167 s each on 4 vCPUs (AMD EPYC, Intel Xeon).", "r²SCAN relaxation, 127 runs (164 atoms): 98 to 1,196 s each on 16 vCPUs (AMD EPYC, Intel Xeon).", "HSE06 single point, 4 runs (164 atoms): 420 to 508 s each on 16 vCPUs (AMD EPYC)."]}